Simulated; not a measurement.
{"formula": "Ba6RhPtAg2", "space_group": "P2_1/c", "property": "electric field gradients and quadrupole couplings", "method": {"name": "r²SCAN", "program": "dft", "known_error": "These runs use's own PAW data, which differ from the ground state's."}, "notes": ["The gradients are for atoms at rest. Vzz is the tensor's principal value of largest size. A coupling is the size of eQVzz/h, for the isotope's tabulated quadrupole moment Q (Stone, IAEA, INDC(NDS)-0833, 2021). A site's number counts its element's sites in the structure's order.", "Spin–orbit coupling is left out, which can move the gradients at and beside Pt. In our tests it moved some heavy elements' by next to nothing, and Bi's in Bi₂Se₃ by over half.", "At Ba1, Ba2, Ba3, Rh and Ag, a coarser mesh of k-points may change the gradient by up to a quarter, or by 0.04 × 10²¹ V/m² where it is small.", "We haven't compared a gradient at Pt with measurement, so the known error doesn't cover it."], "caution": "Some of these results are doubtful; see the notes after them.", "values": {"sites": {"Ba1": {"Vzz_1e21_V_per_m2": 4.96, "asymmetry": 0.74, "isotope": "137Ba", "quadrupole_coupling_size_MHz": 28.3, "highest_NQR_line_MHz": 15.4}, "Ba2": {"Vzz_1e21_V_per_m2": -6.73, "asymmetry": 0.22, "isotope": "137Ba", "quadrupole_coupling_size_MHz": 38.4, "highest_NQR_line_MHz": 19.3}, "Ba3": {"Vzz_1e21_V_per_m2": -6.88, "asymmetry": 0.06, "isotope": "137Ba", "quadrupole_coupling_size_MHz": 39.3, "highest_NQR_line_MHz": 19.7}, "Rh": {"Vzz_1e21_V_per_m2": -0.9, "asymmetry": 0.82}, "Pt": {"Vzz_1e21_V_per_m2": -3.06, "asymmetry": 0.62, "Vzz_axis": "at 86° to its shortest bond (to Ba)"}, "Ag": {"Vzz_1e21_V_per_m2": 2.75, "asymmetry": 0.39}}}, "structure": {"cell": {"a": 7.848, "b": 8.693, "c": 14.012, "beta": 123.72}, "sites": [["Ba", "4e", 0.1229, 0.0365, 0.2469], ["Ba", "4e", 0.2338, 0.6899, 0.0594], ["Ba", "4e", 0.3784, 0.1824, 0.0589], ["Rh", "2a", 0, 0, 0], ["Pt", "2d", 0.5, 0, 0.5], ["Ag", "4e", 0.2964, 0.1011, 0.7502]], "relaxed_in": "r²SCAN", "starting_structure": "a calculated one from the Alexandria database"}, "ground_state": {"method": "r²SCAN", "program": "dft", "energy_above_hull_meV_per_atom": 29, "magnetic_order": "none"}, "notes_on_the_results": {"notes": ["By Löwdin's projections in the DFT code, Pt's d orbitals hold 9.20 electrons, and dxy + dx²−y² − (dxz + dyz)/2 − dz² is −0.01, with z along the axis of Vzz. These counts move charge from anions to cations, so they compare only between sites with like neighbours, and to about 0.03 electron. A positive imbalance makes Vzz more positive, but uneven p orbitals, which aren't counted, often outweigh it.", "The gradient at Pt is what is left of large parts that cancel.", "Where the asymmetry is near 1, Vzz's sign and axis say little."]}, "run_times": {"this_property": ["r²SCAN single point with electric field gradients (20 atoms, 252 k-points): 2.2 min on 16 vCPUs (Intel Xeon).", "r²SCAN single point with electric field gradients on a coarser k-mesh as a check (20 atoms, 120 k-points): 4.5 min on 4 vCPUs (Intel Xeon).", "r²SCAN single point (20 atoms, 120 k-points): 81 s on 16 vCPUs (Intel Xeon).", "Together these used 75 vCPU-minutes."]}}